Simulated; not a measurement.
{"step": "hfac* → CF3C(O)CC(CF3)O* + H*", "abbreviations": {"hfac": "hexafluoroacetylacetonate, C5HO2F6"}, "face": "Rh(100)", "about": "Part of a network of reactions for the thermal atomic layer deposition of Rh on itself. The slab was cut from the crystal at rev-vdW-DF2's lattice (a = 3.811 Å), and is 7.6 Å thick, with its lowest 60% of atoms held. In rev-vdW-DF2 its surface energy is 14% above that of the lowest face that was tried, (111). In rev-vdW-DF2's tests of this slab with Cl, CO and an adatom, a finer k-mesh than the energies' moved an energy of adsorption by up to 0.01 eV (0.6%), a wider cell (where the site was the same) by 0.007 eV (0.4%), and more held layers by 0.02 eV (1.1%), where the percentages are of those energies' mean size.", "method": "Plane-wave PAW DFT in our DFT code. rev-vdW-DF2 made the structures and vibrations, from starts that learned potentials proposed, and r²SCAN+rVV10, optB88-vdW and RPBE are single points on those structures. optB88-vdW is close kin to rev-vdW-DF2, so their agreement shows little, and RPBE has no dispersion, so it binds large fragments too weakly. A star marks what is adsorbed. Each fragment is alone in its cell on a clean face, where a film that grows is crowded and rough. Energies are electronic, with no zero-point energy unless they say so. The slab is Rh125, with its lowest 75 atoms held, in a cell of 1.82 nm² by 25 Å, with a dipole correction. Its k-mesh is 2×2 shifted for structures and 3×3 shifted for energies, which are extrapolated from a Gaussian smearing of 0.2 eV. Each energy had a search for lower electronic states. rev-vdW-DF2's also tested for a magnet, and the other methods have spin only where it found one. Wavenumbers are with the slab held still, so by the reduced mass the stretch of a bond to one of its atoms is too low, by up to about half where that atom is much the lighter. Reactants and products are each at their lowest found, and apart, from runs that aren't among those timed here. Atoms count as bonded within 1.22 times the sum of their covalent radii plus 0.1 Å, and hollows of different stacking aren't told apart.", "search": "The learned potential PET-MAD began 18 scans and 40 guesses with the bonds half made, and refined the lowest, which it also tried at 24 other places. Another learned potential climbed from 32 copies of the lowest tops. DFT tried 2 of the lowest paths, and a lower one may exist. Moves between sites and conformers are taken to be faster than the step. One calculator jumped between all these structures, which is the likely cause of any warning on its trajectory's energy.", "known_errors": ["Against 15 barriers of small molecules on Ru, Rh, Ir and NiAl, derived from measurements (three are those of functionals that match molecular beams, one of them RPBE), the mean absolute error was 0.41 eV (46% of the mean size) in rev-vdW-DF2, 0.50 (55%) in r²SCAN+rVV10, 0.35 (39%) in optB88-vdW and 0.16 (18%) in RPBE. On average rev-vdW-DF2 put the 7 from the gas 0.56 eV (77%) too low, the 5 splittings on the surface 0.29 eV (31%) too low and the 3 recombinations 0.28 eV (22%) too high. In rev-vdW-DF2, 29 differences between them of over 0.2 eV (0.87 on average) were 58% off, and 86% had the right sign. So rev-vdW-DF2 missed our pass mark (0.2 eV and 25%, with differences under 50% off and 85% right in sign). RPBE met it. Trends between faces are barely tested. No measured case had a halogen, a precursor or a large ligand, or was on Mo or a silicide.", "A random 162 steps were searched again on PET-MAD alone, about three times as hard and from another seed. In rev-vdW-DF2 its top was over 0.1 eV lower (about 14% of a typical barrier) in 24, and that much higher in 11. Only 10 of the lower ones were converged saddles that lead to the products, and those were at most 0.5 eV lower.", "As a test of the program alone, VASP made r²SCAN+rVV10 single points on the same structures for 1099 steps of smaller fragments without spin. Its barriers differed from our DFT code's by a mean 0.004 eV (0.6% of their mean size), and by at most 0.03."], "outcome": "The top is a saddle that was converged on DFT's forces, with a negative curvature along its mode. DFT relaxations from its two sides gave the structures before and after it. Those could stop at 0.05 eV/Å, so either may be a shelf and no true minimum.", "top_above_the_reactants_eV": {"rev-vdW-DF2": 0.57, "r²SCAN+rVV10": 0.54, "optB88-vdW": 0.68, "RPBE": 0.66, "range": "0.14 eV, 23% of their mean size (0.14 eV without RPBE)"}, "reaction_energy_eV": {"rev-vdW-DF2": -0.26, "r²SCAN+rVV10": -0.37, "optB88-vdW": -0.17, "RPBE": -0.12, "range": "0.25 eV, 109% of their mean size (0.20 eV without RPBE)", "signs": "agree"}, "rates": {"about": "By transition-state theory, at kT/h over the highest in free energy of the top and the two sides, with no tunnelling, diffusion or count of equivalent paths. Where two fragments meet, a constant is per site, and is to be multiplied by both coverages. The adsorbate's atoms vibrate harmonically on a rigid slab, with imaginary modes and those under 50 cm⁻¹ raised to that, which understates the entropy of what is loosely bound.", "°C": [200, 300, 400], "forward": {"rev-vdW-DF2_zero_point_change_to_the_top_eV": -0.16, "rev-vdW-DF2_prefactor_over_the_top_at_300_°C_per_s": "8.4e+12", "log10_rate_constant_per_s": {"rev-vdW-DF2": [8.5, 9.4, 9.9], "r²SCAN+rVV10": [8.9, 9.6, 10.2], "optB88-vdW": [7.4, 8.4, 9.1], "RPBE": [7.6, 8.6, 9.3], "range": [1.5, 1.2, 1.1], "range_without_RPBE": [1.5, 1.2, 1.1]}}, "backward": {"rev-vdW-DF2_zero_point_change_to_the_top_eV": -0.02, "rev-vdW-DF2_prefactor_over_the_top_at_300_°C_per_s": "3.7e+12", "log10_rate_constant_per_s": {"rev-vdW-DF2": [3.9, 5.5, 6.5], "r²SCAN+rVV10": [3.0, 4.7, 5.9], "optB88-vdW": [3.7, 5.2, 6.3], "RPBE": [4.4, 5.8, 6.9], "range": [1.4, 1.1, 1.0], "range_without_RPBE": [0.9, 0.8, 0.6]}}}, "in_rev-vdW-DF2": {"apart": {"hfac*": "O to 1 Rh (×2); C to 1 Rh (×2); C to 2 Rh", "H*": "H to 2 Rh", "CF3C(O)CC(CF3)O*": "O to 2 Rh (×2); C to 1 Rh (×2); C to 2 Rh"}, "along_the_path": {"before": {"eV_against_the_top_on_the_structures_mesh": -0.42, "parting_C3–H4_Å": 1.1, "bonded": "O to 1 Rh; C to 1 Rh (×3); O to 2 Rh"}, "top": {"eV_against_the_top_on_the_structures_mesh": 0.0, "parting_C3–H4_Å": 1.44, "bonded": "O to 1 Rh; C to 1 Rh (×2); C to 2 Rh; H to 1 Rh; O to 2 Rh"}, "after": {"eV_against_the_top_on_the_structures_mesh": -0.74, "parting_C3–H4_Å": 3.01, "bonded": "O to 2 Rh (×2); C to 1 Rh (×2); C to 2 Rh; H to 2 Rh"}}, "at_the_top": {"bonds_to_the_slab_Å": {"O1–Rh(s)": [2.02], "C2–Rh(s)": [2.19], "C3–Rh(s)": [2.06, 2.08], "H4–Rh(s)": [1.74], "C5–Rh(s)": [2.26], "O6–Rh(s)": [2.1, 2.19]}, "own_bonds_Å": {"O1–C2": 1.32, "C2–C3": 1.45, "C3–C5": 1.45, "C5–O6": 1.35, "C5–C7": 1.53, "C7–F8": 1.35, "C7–F9": 1.35, "C7–F10": 1.35, "C2–C11": 1.53, "C11–F12": 1.35, "C11–F13": 1.35, "C11–F14": 1.35}, "bader_charge_e": -1.12, "bader_charges_e": {"O1": -0.99, "C2": 0.67, "C3": -0.22, "C5": 0.58, "O6": -0.98, "C7": 1.77, "F8": -0.63, "F9": -0.61, "F10": -0.64, "C11": 1.77, "F12": -0.61, "F13": -0.63, "F14": -0.63}, "work_function_eV": {"clean": 5.37, "with_it": 5.7}, "d_band_centre_of_the_bonded_atoms_when_clean_eV": -1.69, "largest_move_of_a_slab_atom_Å": 0.19, "wavenumbers_cm-1": "822i 39 48 54 61 63 74 134 149 167 191 203 263 291 340 358 401 447 455 492 493 518 560 585 596 639 669 684 730 744 822 1013 1063 1088 1093 1112 1116 1189 1210 1219 1348 1491", "structure_Å": "O1 0.00 0.00 2.00; C2 0.05 1.32 2.09; C3 1.16 2.11 1.60; H4 2.11 1.06 1.35; C5 1.81 3.36 1.93; O6 1.29 4.57 1.64; C7 2.73 3.42 3.16; F8 3.34 2.23 3.38; F9 2.00 3.71 4.26; F10 3.68 4.37 3.04; C11 -0.81 1.87 3.23; F12 -0.35 1.43 4.42; F13 -2.09 1.45 3.12; F14 -0.82 3.22 3.26; Rh(s) -0.18 -0.54 0.06; Rh(s) -0.29 2.18 0.11; Rh(s) 2.63 2.22 0.16; Rh(s) -0.19 4.87 0.06; Rh(s) 2.61 4.95 0.05"}}, "notes": ["Whatever has over nine atoms other than H is in a wider cell than the rest. Each energy is taken against its own cell's clean slab."], "run_times": ["a search for a fragment's poses with the learned potential PET-MAD (139 atoms): 1,335 s on 16 vCPUs (AMD EPYC).", "a search for a step's saddles with the learned potential PET-MAD (139 atoms): 2,273 s on 16 vCPUs (Intel Xeon).", "rev-vdW-DF2 search for a saddle and its ends in our DFT code, with the learned potential PET-MAD choosing the steps (139 atoms): 2,718 s on 16 vCPUs (Intel Xeon).", "rev-vdW-DF2 relaxation of a slab in our DFT code (125 atoms): 209 s on 16 vCPUs (Intel Xeon).", "a run of our DFT code that needed more memory, 2 runs (125 to 139 atoms): 328 to 912 s each on 16 vCPUs (AMD EPYC, Intel Xeon).", "rev-vdW-DF2 single point on a slab in our DFT code, with a search for lower electronic states, 2 runs (125 to 139 atoms): 1,073 to 1,683 s each on 32 vCPUs (Intel Xeon).", "r²SCAN+rVV10 single point on a slab in our DFT code, with a search for lower electronic states, 2 runs (125 to 139 atoms): 561 to 1,532 s each on 16 vCPUs (Intel Xeon).", "optB88-vdW single point on a slab in our DFT code, with a search for lower electronic states, 2 runs (125 to 139 atoms): 151 to 229 s each on 16 vCPUs (AMD EPYC).", "RPBE single point on a slab in our DFT code, with a search for lower electronic states, 2 runs (125 to 139 atoms): 285 to 353 s each on 16 vCPUs (Intel Xeon).", "rev-vdW-DF2 single point on a slab in our DFT code, with a search for lower electronic states (125 atoms): 210 s on 16 vCPUs (Intel Xeon).", "searches for saddles and their ends with a learned potential, and not DFT (139 atoms): 29 s on one shared H100.", "rev-vdW-DF2 force constants of an adsorbate by finite differences in our DFT code, 3 runs (139 atoms): 3,243 to 4,006 s each on 16 vCPUs (Intel Xeon)."]}